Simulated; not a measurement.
{"what": "The least recoil energy that knocks N off a surface, as in sputtering and in the ion step of plasma atomic layer etching", "surface": "bare cubic TaN(100), then modified (N replaced by O: 4 in the cell, or 5.2 per nm²)", "kick": "It's given to the N atom, along the outward normal.", "series": "Other records change the material, its ending, the modifier, its coverage, the kicked atoms or the angle.", "method": "Born–Oppenheimer molecular dynamics in plane-wave PAW DFT, with r²SCAN in VASP, a cutoff of 400 eV and no dipole correction. It has a shifted 2×2 mesh, Gaussian smearing of 0.2 eV, whose free energy it follows, and the PAW files N, O and Ta_pv.", "search": "The kicked atoms are given one common velocity, and the rest start still, at 0 K. Velocity Verlet moves them on VASP's forces, with no thermostat and a time step that keeps each move under about 0.1 Å. As bonds stretch, the electrons are solved again from spin-polarised starts, and a lower state is taken. A trial near the threshold then goes back to about where that state became the lower. The energy that it still gains is added to the outward motion of the kicked atoms and their ligands. A trial ends once the leading atom has turned back, or has come clear, with whatever it carries, by 2.5 Å more than the covalent radii's sum and at least 4 Å, or by 0.8 Å less once it's over the whole slab and pulled by under 0.2 eV/Å. One that does neither in 1.6 ps or 700 steps, or that nears the slab's next image, counts as not leaving. One that is clear counts as leaving if it has energy to spare. That is its kinetic energy along the normal, less the binding that remains and the numerical drift of the total energy, of which a hot molecule, or one with atoms that weren't kicked, is charged only its rise's share. The binding comes from the slab and the fragment calculated apart, each neutral and as it stands. Kicks are tried until one that takes it off and one that doesn't lie within 6%. That assumes that a stronger kick never does less, which can fail where the atom runs into others or can take them with it. Where that seemed likely, a weaker kick was tried too.", "limits": "This is one site and one direction, and counts only the first flight. What leaves is taken to be neutral, and the electrons stay in their lowest state that was found. Their total spin is free to change, which a real flight may be too quick for, and would then cost more. There are no vibrations, which would spread the threshold, and no spin–orbit coupling, which would lower it for a heavy open-shell atom. It isn't the ion energy at which sputtering begins, since an ion passes on only part of its energy, and that has to be turned outwards.", "check_against_measurements": "Three thresholds in r²SCAN were checked against electron-beam damage. A threshold's largest part is the energy to free an atom, which was checked by 24 elements' cohesive energies, without zero-point or spin–orbit terms. In r²SCAN those are a mean of 0.36 eV (6%) off, and the differences between elements 0.51 eV (25%), of which 94% have the right sign. The three thresholds meet the marks that were set beforehand, and those differences miss theirs, of 20%. Neither check has a surface of this sort, so it's unchecked.", "slab": "Ta₃₂N₂₈O₄, over 77 Å². The slab was cut from the bulk crystal, with 4 atomic layers. The lowest 2 are held at the bulk's places. The modified layer is the lowest, in r²SCAN+rVV10 in our DFT code, of those that learned potentials proposed after 9,677 trial structures. A plasma leaves a layer that is less ordered, and often thicker. A search found a rearranged form of the unmodified surface that r²SCAN+rVV10 puts 0.93 eV a cell lower, which wasn't used. Its lattice is r²SCAN+rVV10's, from our DFT code. Its free atoms were relaxed in r²SCAN in VASP, to a largest force of 0.03 eV/Å.", "threshold_in_r²SCAN": {"eV": 10.9, "between_eV": [10.82, 11.41], "found": "where the spare energy vanishes, by interpolation", "the_N_leaves_just_above_it_as": "N", "ratio_to_the_frozen_removal_energy": 1.25, "note": "After a kick of 10.82 eV, N comes clear, but too slowly along the normal to get away. It then still has 0.9 eV of sideways motion, and wasn't followed further, so it might bounce off, and a kick under this threshold remove it in the end."}, "doubts": ["Some of these results are doubtful; see the notes after them."], "the_kicked_atoms": {"about": "In r²SCAN, before the kick. Bonds are judged by distance, up to 1.25 times the covalent radii's sum, but none is counted between a compound's cations, and only one for an H on a non-metal. Bader's charges scatter by about 0.1 e between like atoms.", "kicked_mass_Da": 14.0, "depth_of_the_N_under_the_highest_atom_Å": 2.38, "bonds_to_the_rest_Å": {"N–Ta": [1.93, 2.12, 2.12, 2.16]}, "in_the_way": "Going straight, a kicked N would pass 1.72 Å from Ta 38. They're 1.93 Å apart at rest, and their covalent radii sum to 2.41. So it probably has to squeeze past, and the threshold may not be a measure of its bonds alone.", "Bader_charges_e": {"the_kicked_N": -1.64, "mean_of_the_atoms_that_hold_it": {"Ta": 1.53}}, "the_slab's_moment_μB": 3.5}, "frozen_removal_energy": {"about": "The energy to take the kicked atoms far away with every atom frozen, theirs and the slab's, as single points on the r²SCAN structure. The slab and the free atoms are each neutral, and each the lowest that a few starting spins led to. The other methods start from r²SCAN's electronic states, and only rVV10 has long-range dispersion. Nothing relaxes, so it's more than a desorption energy.", "eV": {"r²SCAN": 8.66, "r²SCAN+rVV10": 8.8, "PBEsol": 9.3, "RPBE": 8.09}, "the_methods": "agree that it costs energy", "spread_eV": 1.21, "spread_%_of_r²SCAN's": 13.9, "moments_in_r²SCAN_μB": {"free N": 3, "the slab that is left": 1.34}, "note": "The slab that is left has 1.1 μB in PBEsol and 1.4 μB in RPBE."}, "trials_in_r²SCAN": [{"kick_eV": 10.82, "outcome": "N comes clear, but would fall back", "after_fs": 182, "steps_calculated": 96, "highest_rise_Å": 4.96, "kinetic_energy_along_the_normal_eV": 0.1, "binding_that_remains_eV": 0.04, "spare_eV": -0.06, "drift_of_the_total_energy_%_of_the_kick": 1.2}, {"kick_eV": 11.41, "outcome": "N leaves", "after_fs": 108, "steps_calculated": 75, "highest_rise_Å": 5.23, "kinetic_energy_along_the_normal_eV": 0.71, "spare_eV": 0.67, "drift_of_the_total_energy_%_of_the_kick": -0.8}, {"kick_eV": 12.43, "outcome": "N leaves", "after_fs": 66, "steps_calculated": 59, "highest_rise_Å": 4.63, "kinetic_energy_along_the_normal_eV": 1.84, "spare_eV": 1.71, "drift_of_the_total_energy_%_of_the_kick": 0.0}], "the_slowest_flight_that_left": {"about": "In r²SCAN, after the kick of 11.41 eV. The rise, the kinetic energy and the pull are along the normal, for the centre of mass of the kicked atoms with any ligands that hung on them, less any that have broken away. Their moment is that within the PAW spheres, which hold only part of it.", "columns": ["fs", "rise_Å", "kinetic_energy_eV", "the_cell's_potential_energy_eV", "pull_back_eV_per_Å", "moment_μB"], "rows": [[4.39, 0.54, 9.99, 1.34, 4.3, 0.0], [9.15, 1.06, 7.67, 2.82, 4.46, 0.01], [14.41, 1.56, 5.26, 4.67, 5.35, 0.02], [20.74, 2.02, 2.86, 7.06, 3.95, 0.85], [30.18, 2.53, 1.61, 7.89, 1.3, 1.45], [42.77, 3.06, 1.11, 8.56, 0.64, 1.67], [54.76, 3.51, 0.9, 8.48, 0.28, 1.78], [70.9, 4.05, 0.78, 8.81, 0.14, 1.85], [85.61, 4.52, 0.74, 8.52, 0.03, 1.9], [102.33, 5.05, 0.71, 8.5, 0.04, 1.92]], "hardest_pull_eV_per_Å": 5.53, "at_a_rise_of_Å": 1.72, "as_N_comes_clear": {"angle_from_the_normal_deg": 50, "kinetic_energy_of_its_sideways_motion_eV": 0.98, "kinetic_energy_of_the_slab_eV": 1.28, "largest_move_of_an_atom_of_the_slab_Å": 0.42}}, "least_energy_of_a_particle_that_could_give_the_kick": {"about": "By the kinematics of one elastic head-on collision, from the r²SCAN threshold. They hold only for one direct hit from behind the atom, as by an electron that has crossed a thin foil, and aren't thresholds for a plasma's ions.", "an_ion_eV": {"He": 15.7, "Ne": 11.2, "Ar": 14.1, "Kr": 22.1, "Xe": 31.2}, "an_electron_keV": 65.2}, "tests_of_the_method": {"The frozen removal energy in r²SCAN on a shifted 4×4 mesh": {"eV": 8.79, "difference_eV": 0.12, "difference_%": 1.4}}, "structure": {"about": "In Å, with atoms counted from 0.", "cell": [[8.774, 0.0, 0.0], [0.0, 8.774, 0.0], [0.0, 0.0, 22.9]], "symbols": ["Ta", "Ta", "Ta", "Ta", "Ta", "Ta", "Ta", "Ta", "N", "N", "N", "N", "N", "N", "N", "N", "Ta", "Ta", "Ta", "Ta", "Ta", "Ta", "Ta", "Ta", "N", "N", "N", "N", "N", "N", "N", "N", "Ta", "Ta", "Ta", "Ta", "N", "Ta", "Ta", "Ta", "Ta", "N", "N", "N", "N", "Ta", "Ta", "Ta", "Ta", "N", "Ta", "Ta", "Ta", "Ta", "N", "N", "N", "N", "N", "N", "O", "O", "O", "O"], "positions": [[2.194, 4.387, 2.0], [4.387, 6.581, 2.0], [2.194, 0.0, 2.0], [4.387, 2.194, 2.0], [6.581, 4.387, 2.0], [0.0, 6.581, 2.0], [6.581, 0.0, 2.0], [0.0, 2.194, 2.0], [4.387, 4.387, 2.0], [6.581, 6.581, 2.0], [4.387, 0.0, 2.0], [6.581, 2.194, 2.0], [0.0, 4.387, 2.0], [2.194, 6.581, 2.0], [0.0, 0.0, 2.0], [2.194, 2.194, 2.0], [4.387, 4.387, 4.194], [6.581, 6.581, 4.194], [4.387, 0.0, 4.194], [6.581, 2.194, 4.194], [0.0, 4.387, 4.194], [2.194, 6.581, 4.194], [0.0, 0.0, 4.194], [2.194, 2.194, 4.194], [6.581, 4.387, 4.194], [0.0, 6.581, 4.194], [6.581, 0.0, 4.194], [0.0, 2.194, 4.194], [2.194, 4.387, 4.194], [4.387, 6.581, 4.194], [2.194, 0.0, 4.194], [4.387, 2.194, 4.194], [6.602, 4.409, 6.395], [-0.044, 6.537, 6.391], [6.554, -0.034, 6.417], [0.034, 2.221, 6.417], [0.006, -0.006, 6.338], [-0.008, 4.361, 8.322], [1.096, 7.679, 9.425], [-0.924, 0.923, 9.725], [2.201, 2.22, 8.322], [-0.119, 6.462, 8.551], [4.444, 6.674, 8.678], [-2.142, 4.44, 8.63], [2.101, 4.331, 8.679], [11.012, 0.044, 6.391], [4.366, 2.172, 6.395], [10.933, -4.414, 6.417], [4.414, -2.159, 6.417], [4.377, -4.377, 6.332], [4.413, 0.008, 8.321], [5.484, 3.291, 9.671], [3.117, -3.116, 9.725], [6.555, -2.201, 8.321], [4.335, 2.141, 8.631], [8.867, 2.25, 8.679], [2.313, 0.119, 8.551], [6.524, -0.093, 8.679], [6.591, 2.184, 6.332], [2.187, 6.587, 6.337], [4.346, -4.345, 10.666], [6.622, 2.155, 10.666], [2.102, 6.679, 10.932], [0.091, 8.677, 10.933]], "held_atoms": [0, 1, 2, 3, 4, 5, 6, 7, 8, 9, 10, 11, 12, 13, 14, 15, 16, 17, 18, 19, 20, 21, 22, 23, 24, 25, 26, 27, 28, 29, 30, 31], "kicked_atoms": [41], "direction_of_the_kick": [0, 0, 1], "moves_of_over_0.2_Å_by_the_end_of_the_trial_at_11.41_eV": {"Ta 37": [0.09, 0.26, 0.21], "Ta 38": [-0.16, -0.16, 0.16], "N 41": [-2.73, -2.65, 5.23], "N 44": [0.14, -0.14, -0.15], "Ta 53": [0.27, 0.1, 0.22], "N 56": [-0.19, -0.21, -0.11], "N 57": [-0.14, 0.13, -0.15], "O 62": [0.3, 0.15, -0.13], "O 63": [0.19, 0.34, -0.15]}}, "notes_on_the_results": {"doubts": ["r²SCAN gives this metal's slab magnetic moments, which the real one probably lacks."]}, "run_times": ["r²SCAN relaxation in VASP (64 atoms): 952 s on 32 vCPUs (AMD EPYC).", "single point in VASP (r²SCAN), 7 runs (63 to 64 atoms): 408 to 1,147 s each on 32 vCPUs (AMD EPYC, Intel Xeon).", "single points of a free atom or molecule in VASP, in several spin states (r²SCAN) (1 atoms): 18 s on 16 vCPUs (AMD EPYC).", "a leg of a r²SCAN trajectory in VASP, 14 runs (64 atoms): 2,038 to 9,386 s each on 32 vCPUs (AMD EPYC, Intel Xeon).", "single points in VASP (r²SCAN, r²SCAN+rVV10, PBEsol, RPBE), 2 runs (63 to 64 atoms): 1,056 to 1,305 s each on 32 vCPUs (Intel Xeon).", "single points of a free atom or molecule in VASP, in several spin states (r²SCAN, r²SCAN+rVV10, PBEsol, RPBE) (1 atoms): 28 s on 16 vCPUs (AMD EPYC).", "r²SCAN single point in VASP, with Bader's charges by critic2 (64 atoms): 664 s on 32 vCPUs (AMD EPYC)."]}